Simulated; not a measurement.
{"step": "CH3CH2I* → C2H5* + I*", "covered_by": "PF3*, 3 in the cell, or 2.9 a nm²", "face": "Ru(0001)", "about": "Part of a network of reactions for the thermal atomic layer deposition of Ru on itself. The slab was cut from the crystal at rev-vdW-DF2's lattice (a = 2.711, c = 4.276 Å), and is 6.4 Å thick, with its lowest 50% of atoms held. In rev-vdW-DF2's tests of this slab with Cl, CO and an adatom, a finer k-mesh than the energies' moved an energy of adsorption by up to 0.01 eV (0.5%), a wider cell (where the site was the same) by 0.01 eV (0.6%), and more held layers by 0.07 eV (3.3%), where the percentages are of those energies' mean size.", "method": "Plane-wave PAW DFT in our DFT code. rev-vdW-DF2 made the structures and vibrations, from starts that learned potentials proposed, and r²SCAN+rVV10, optB88-vdW and RPBE are single points on those structures. optB88-vdW is close kin to rev-vdW-DF2, so their agreement shows little. RPBE has no dispersion, so it binds large fragments too weakly, to the slab and to each other. A star marks what is adsorbed. Energies are electronic, with no zero-point energy unless they say so. PET-MAD ran with D3 dispersion. The slab is Ru64, with its lowest 32 atoms held, in a cell of 1.02 nm² by 25 Å, with a dipole correction. Its k-mesh is 2×2 shifted for structures and 3×3 shifted for energies, which are extrapolated from a Gaussian smearing of 0.2 eV. Each energy had a search for lower electronic states. rev-vdW-DF2's also tested for a magnet, and the other methods have spin only where it found one. In a bond or a structure the slab's atoms are marked (s) and the layer's (l), and z is from the slab's highest atom under the layer alone. Atoms count as bonded within 1.22 times the sum of their covalent radii plus 0.1 Å, and hollows of different stacking aren't told apart. Wavenumbers are with the slab held still, so by the reduced mass the stretch of a bond to one of its atoms is too low, by up to about half where that atom is much the lighter. The layer is held still too, so the stretch of a heavy atom's bond to one of its light atoms can be several times too low. The layer's copies are spectators, and whatever the equation names is added to them. Every structure has that same count, which stay whole on the slab but are arranged anew, and its energy is taken against the layer alone, as its own search arranged it, which needn't be the lowest way. What is added can squeeze the spectators into the rest of a small cell, which can cost more than on a wide face at this coverage. Only a metal atom that is added, bare or in a complex, may bond to spectators, and not if one of its ligands is their like. Any other bond to one counts as another species, and so as another step. Whether such a layer would form, or last at a process's temperature, isn't tested here. Each reactant and product is at its lowest found, in a cell of its own with the whole layer.", "the_layer_alone_in_rev-vdW-DF2": {"copies_by_their_bonds": {"P to 1 Ru": 3}}, "search": "The learned potential PET-MAD began 18 scans and 40 guesses with the bonds half made, tried tops in 112 further arrangements of the spectators, and refined the lowest. DFT tried 3 of its lowest paths, and a lower one may exist. Moves between sites, of the spectators too, are taken to be faster than the step.", "known_errors": ["Against 15 barriers of small molecules on Ru, Rh, Ir and NiAl, derived from measurements (three are those of functionals that match molecular beams, one of them RPBE), the mean absolute error was 0.41 eV (46% of the mean size) in rev-vdW-DF2, 0.50 (55%) in r²SCAN+rVV10, 0.35 (39%) in optB88-vdW and 0.16 (18%) in RPBE. On average rev-vdW-DF2 put the 7 from the gas 0.56 eV (77%) too low, the 5 splittings on the surface 0.29 eV (31%) too low and the 3 recombinations 0.28 eV (22%) too high. In rev-vdW-DF2, 29 differences between them of over 0.2 eV (0.87 on average) were 58% off, and 86% had the right sign. So rev-vdW-DF2 missed our pass mark (0.2 eV and 25%, with differences under 50% off and 85% right in sign). RPBE met it. Trends between faces are barely tested. No measured case had a halogen, a precursor or a large ligand, or was on Mo or a silicide.", "That check is of clean faces. Among spectators only two values were checked, water's binding among O on Ru and CO's barrier to burning among O on Rh (with 0.44 of a layer, against the measured 0.5), and the mean absolute error was 0.18 eV (20% of the mean size) in rev-vdW-DF2, 0.33 (37%) in r²SCAN+rVV10, 0.18 (21%) in optB88-vdW and 0.27 (30%) in RPBE. These are too few for a pass.", "A lower arrangement may exist. A fragment that is no step's reactant has seldom had such a start.", "Of 161 random states and tops on covered faces, a search twice as long from another seed found one lower by over 0.1 eV for 29 (18%), by 1.12 eV at most, and only a higher one for 25. It found one for 1 of the 2 that had none.", "In 14 random cases with no spin in the narrower cells, VASP's r²SCAN+rVV10 gave the saddles' heights over their two ends within 0.008 eV of this program's on average (1.0% of their mean size), and 0.04 eV at worst."], "outcome": "The top is a saddle that was converged on DFT's forces, with a negative curvature along its mode. DFT relaxations from its two sides gave the structures before and after it. Those could stop at 0.05 eV/Å, so either may be a shelf and no true minimum.", "top_above_the_reactants_eV": {"covered": {"rev-vdW-DF2": 0.44, "r²SCAN+rVV10": 0.4, "optB88-vdW": 0.51, "RPBE": 0.79, "range": "0.39 eV, 73% of their mean size (0.11 eV without RPBE)"}, "clean": {"rev-vdW-DF2": 0.1, "r²SCAN+rVV10": 0.13, "optB88-vdW": 0.11, "RPBE": 0.16}}, "top_above_the_free_molecule_eV": {"covered": {"rev-vdW-DF2": -1.12, "r²SCAN+rVV10": -1.32, "optB88-vdW": -1.08, "RPBE": 0.43, "range": "1.75 eV, 177% of their mean size (0.24 eV without RPBE)", "signs": "differ, but only by RPBE's"}, "clean": {"rev-vdW-DF2": -1.33, "r²SCAN+rVV10": -1.51, "optB88-vdW": -1.28, "RPBE": -0.28}}, "top_above_the_products_eV": {"covered": {"rev-vdW-DF2": 1.99, "r²SCAN+rVV10": 2.16, "optB88-vdW": 1.92, "RPBE": 1.99, "range": "0.24 eV, 12% of their mean size (0.24 eV without RPBE)"}, "clean": {"rev-vdW-DF2": 1.74, "r²SCAN+rVV10": 1.97, "optB88-vdW": 1.63, "RPBE": 1.49}}, "reaction_energy_eV": {"covered": {"rev-vdW-DF2": -1.55, "r²SCAN+rVV10": -1.76, "optB88-vdW": -1.42, "RPBE": -1.2, "range": "0.56 eV, 38% of their mean size (0.34 eV without RPBE)", "signs": "agree"}, "clean": {"rev-vdW-DF2": -1.63, "r²SCAN+rVV10": -1.84, "optB88-vdW": -1.51, "RPBE": -1.32}}, "rise_of_the_top_from_the_clean_face_eV": {"rev-vdW-DF2": 0.21, "r²SCAN+rVV10": 0.19, "optB88-vdW": 0.2, "RPBE": 0.71, "range": "0.52 eV, 159% of their mean size (0.02 eV without RPBE)", "signs": "agree"}, "rates": {"about": "By transition-state theory, at kT/h over the highest in free energy of the top and the two sides, with no tunnelling, diffusion or count of equivalent paths. Where two fragments meet, a constant is per site, and is to be multiplied by both coverages. The adsorbate's atoms vibrate harmonically on a rigid slab, with imaginary modes and those under 50 cm⁻¹ raised to that, which understates the entropy of what is loosely bound. They leave out the layer's own vibrations and the entropy of its arrangements.", "°C": [200, 300, 400], "forward": {"rev-vdW-DF2_zero_point_change_to_the_top_eV": -0.08, "rev-vdW-DF2_prefactor_over_the_top_at_300_°C_per_s": "1.4e+12", "log10_rate_constant_per_s": {"rev-vdW-DF2": [8.3, 9.0, 9.5], "r²SCAN+rVV10": [8.7, 9.4, 9.8], "optB88-vdW": [7.6, 8.4, 9.0], "RPBE": [4.6, 5.9, 6.9], "range": [4.1, 3.5, 2.9], "range_without_RPBE": [1.1, 1.0, 0.8]}}, "backward": {"rev-vdW-DF2_zero_point_change_to_the_top_eV": -0.02, "rev-vdW-DF2_prefactor_over_the_top_at_300_°C_per_s": "1.1e+13", "log10_rate_constant_per_s": {"rev-vdW-DF2": [-8.0, -4.3, -1.7], "r²SCAN+rVV10": [-9.9, -5.8, -3.0], "optB88-vdW": [-7.3, -3.7, -1.2], "RPBE": [-8.0, -4.3, -1.7], "range": [2.6, 2.1, 1.8], "range_without_RPBE": [2.6, 2.1, 1.8]}}, "from_the_gas": {"about": "Of an ideal gas that is trapped at every collision, and then either leaves or takes this step, on 15 sites a nm². It assumes a free way to where the path begins, which may be a ready hole in the layer, so the real chance may be orders of magnitude lower.", "collisions_per_site_and_s_at_10_Pa": [6500.0, 5900.0, 5400.0], "log10_chance_per_collision_if_the_way_in_is_free": {"rev-vdW-DF2": [0.0, 0.0, 0.0], "r²SCAN+rVV10": [0.0, 0.0, 0.0], "optB88-vdW": [0.0, 0.0, 0.0], "RPBE": [-8.5, -7.6, -7.0], "range": [8.5, 7.6, 7.0], "range_without_RPBE": [0.0, 0.0, 0.0]}}}, "in_rev-vdW-DF2": {"apart": {"CH3CH2I*": "I to 3 Ru", "C2H5*": "C to 3 Ru; H to 1 Ru (×2)", "I*": "I to 3 Ru"}, "along_the_path": {"before": {"eV_against_the_top_on_the_structures_mesh": -0.37, "parting_C5–I8_Å": 2.28, "bonded": "I to 2 Ru"}, "top": {"eV_against_the_top_on_the_structures_mesh": 0.0, "parting_C5–I8_Å": 2.52, "bonded": "C to 1 Ru; H to 1 Ru; I to 3 Ru"}, "after": {"eV_against_the_top_on_the_structures_mesh": -1.62, "parting_C5–I8_Å": 3.99, "bonded": "C to 2 Ru; H to 1 Ru; I to 3 Ru"}}, "at_the_top": {"bonds_to_the_slab_Å": {"C5–Ru(s)": [2.52], "H6–Ru(s)": [1.87], "I8–Ru(s)": [2.61, 2.67, 3.12]}, "own_bonds_Å": {"C1–H2": 1.1, "C1–H3": 1.1, "C1–H4": 1.11, "C1–C5": 1.5, "C5–H6": 1.17, "C5–H7": 1.1, "C5–I8": 2.52}, "bader_charge_e": 0.12, "bader_charges_e": {"C1": 0.03, "H2": 0.03, "H3": 0.02, "H4": 0.05, "C5": -0.19, "H6": -0.01, "H7": 0.06, "I8": 0.13}, "work_function_eV": {"the_layer_alone": 5.68, "with_it": 4.99}, "wavenumbers_cm-1": "237i 56 75 89 130 141 156 223 272 597 854 921 1007 1112 1163 1347 1368 1406 1418 2158 2908 2972 3010 3028", "to_the_nearest_spectators_Å": ["I8–F(l) 3.25", "I8–F(l) 3.58", "I8–P(l) 4.12"], "structure_Å": "C1 0.00 0.00 3.33; H2 0.55 -0.78 2.79; H3 -0.48 -0.46 4.21; H4 0.75 0.73 3.70; C5 -0.99 0.71 2.46; H6 -0.45 1.30 1.61; H7 -1.61 1.47 2.95; I8 -3.03 -0.74 2.13; Ru(s) -0.88 0.57 -0.05; Ru(s) -4.96 -1.79 -0.09; Ru(s) -2.25 -1.79 -0.13; Ru(s) -3.62 0.58 -0.11; F(l) -5.55 1.00 3.20; F(l) -5.44 -3.22 3.07; P(l) -0.91 -4.27 2.18"}}, "doubts": ["The barrier to getting through the layer from the gas has no estimate here, and may be what limits this step."], "run_times": ["a search for a fragment's layers with the learned potential PET-MAD (96 atoms): 1,696 s on 16 vCPUs (AMD EPYC).", "anneals by molecular dynamics, and relaxations with a learned potential, and not DFT (76 atoms): 89 s on one shared H100.", "relaxations with a learned potential, and not DFT (76 atoms): 2 s on one shared H100.", "rev-vdW-DF2 relaxation of a slab in our DFT code, 4 runs (76 atoms): 71 to 138 s each on 16 vCPUs (AMD EPYC).", "rev-vdW-DF2 single point on a slab in our DFT code, with a search for lower electronic states, 4 runs (76 to 84 atoms): 37 to 1,433 s each on 16 vCPUs (AMD EPYC, Intel Xeon).", "a search for a fragment's poses with the learned potential PET-MAD (72 atoms): 176 s on 16 vCPUs (AMD EPYC).", "a search for a step's saddles with the learned potential PET-MAD, 2 runs (72 to 84 atoms): 1,967 to 2,673 s each on 16 vCPUs (AMD EPYC, Intel Xeon).", "a search for a fragment's poses among spectators with the learned potential PET-MAD (84 atoms): 453 s on 16 vCPUs (Intel Xeon).", "rev-vdW-DF2 search for a saddle and its ends in our DFT code, with the learned potential PET-MAD choosing the steps (84 atoms): 1,771 s on 16 vCPUs (Intel Xeon).", "r²SCAN+rVV10 single point on a slab in our DFT code, with a search for lower electronic states, 2 runs (76 to 84 atoms): 176 to 316 s each on 16 vCPUs (AMD EPYC).", "optB88-vdW single point on a slab in our DFT code, with a search for lower electronic states, 2 runs (76 to 84 atoms): 54 to 103 s each on 16 vCPUs (AMD EPYC, Intel Xeon).", "RPBE single point on a slab in our DFT code, with a search for lower electronic states, 2 runs (76 to 84 atoms): 43 to 96 s each on 16 vCPUs (AMD EPYC, Intel Xeon).", "rev-vdW-DF2 force constants of an adsorbate by finite differences in our DFT code, 2 runs (84 atoms): 441 to 565 s each on 16 vCPUs (AMD EPYC, Intel Xeon)."]}